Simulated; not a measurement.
{"material": "amorphous SiO₂/largely crystalline HfO₂ with an oxide layer of 75% Nb and 25% Lu", "family": "dipole layers between amorphous silica and largely crystalline hafnia", "design": {"dopant": "Lu", "codopant": "Nb", "share": 75}, "added_cations_1e14_per_cm2": {"Lu": 1.81, "Nb": 5.44}, "method": "Learned potentials made this structure. NEP89 quenched the two films, and PET-MAD relaxed them, and then, with every mass set to 25 u, melted the middle of the stack at 5000 K, held it at 3200 K for 4.5 ps, cooled it to 1400 K in 9 ps and then to 100 K, and relaxed it. r²SCAN at 500 eV (PAW, Γ point, dipole correction) then relaxed it for up to 12 steps, towards 0.12 eV/Å. Atoms tagged 0 stayed where the potentials put them, and those tagged 2 moved as one body. The undoped stacks' and crystalline oxides' values were calculated beforehand in the DFT code, with the same PAW files. A threshold shift is the vacuum step of a blank, which is the same stack with a layer of HfO₂, less this stack's.", "check_against_measurements": "This method missed its check: for six elements, differences between mean shifts were 0.32 V off, where 0.25 was allowed and predicting no change gives 0.44. That supports a large change's direction, and not its size. The other quantities are unchecked. No measured shift was compared for Lu. No measured shift was compared for Nb.", "limits": "There is no silicon channel, gate metal or fixed charge, and the layer was put at the interface by hand. The potentials have no explicit long-range electrostatics. PET-MAD's energies favour large dipoles more than r²SCAN's do, so it probably exaggerates differences between layers. The slab's free faces can set its gap. The melt's height is fixed by an assumed volume for each oxide, which the added thickness mostly repeats.", "note": "This is one small glass. Its step scatters from glass to glass by 0.6 to 1.2 V, depending on the layer, so only the mean of many is a prediction. A state's shares are as the DFT code divides it among the atoms, and another division would give other shares.", "zero_of_the_shifts": "The blank only adds HfO₂ to HfO₂, which should shift nothing, yet its vacuum step lies 0.26 ± 0.05 V from that of the stack with no layer, for an unknown cause. So the zero of these shifts is unsure by about that much, and those from the blank were mostly more negative than the measured ones. This layer's mean shift is negative from the blank and positive from the stack with no layer, so the calculation doesn't show which way it moves a threshold.", "threshold_shift_of_all_cells_V": {"mean": -0.07, "standard_error": 0.066, "cells": 128, "mean_from_the_stack_with_no_layer": 0.194}, "r2SCAN": {"vacuum_step_hafnia_less_silica_eV": -1.793, "slab_gap_eV": 3.091, "highest_filled_state_shares": {"O": 0.92, "Si": 0.04, "Hf": 0.0, "Nb": 0.0, "Lu": 0.04}, "lowest_empty_state_shares": {"O": 0.31, "Si": 0.0, "Hf": 0.05, "Nb": 0.65, "Lu": 0.0}, "threshold_shift_V": 0.909, "largest_force_left_eV_per_angstrom": 0.095, "dopants": {"Lu": {"effective_coordination_number": 4.59, "oxygen_bond_angstrom": 2.186, "share_of_its_oxygens_on_Si": 0.67, "share_of_its_oxygens_on_Hf": 0.33}, "Nb": {"effective_coordination_number": 5.21, "oxygen_bond_angstrom": 1.948, "share_of_its_oxygens_on_Si": 0.15, "share_of_its_oxygens_on_Hf": 0.69}}, "Si_O_Si_bridges": 43, "oxygens_on_one_Si": 10, "O_O_bonds": 0}, "structure_from_the_learned_potentials": {"cell_angstrom": [10.5, 10.5, 30.0], "elements": "O Si O O O O Si O O O Si O O Si O O Si Si Si O O Si O O O Si Si O Si O O O Si O O Si Si O O Si O Si O Si O O O O Si Si O O Si O O Si O O Si O O O O O O O Si O O O Si O O O Hf O O O O O Hf O O Hf O O Hf O O O Hf O O O Hf O O O Hf O Hf O O O O O O O O O O O Hf O O Hf Hf Hf O O Hf O O Hf Hf Hf Hf Hf Hf Hf O O O Hf Hf Hf O O O O O O Hf O O Nb O Nb O O O O Nb O Lu O O O Lu O O O O O Nb O O O Nb Nb", "tags": "01001000101100110111010010110011010010011000100000010010000101110110111111221222111211221221211221211122211212222211212222212122211111112111121211111111111111111111111111", "positions_angstrom": [[7.891, 5.193, 6.551], [9.305, 1.928, 10.54], [6.822, 0.282, 8.281], [1.609, 0.13, 8.232], [9.432, 2.538, 13.774], [0.536, 1.276, 6.11], [8.693, 3.921, 7.216], [8.406, 7.182, 8.253], [3.104, 9.907, 11.932], [0.491, 7.145, 8.145], [8.906, 4.715, 10.354], [7.779, 1.871, 10.07], [2.058, 3.404, 5.602], [9.74, 7.282, 9.191], [9.786, 6.107, 10.303], [6.886, 8.65, 10.155], [4.563, 2.6, 8.49], [4.226, 9.214, 11.072], [3.875, 4.438, 10.61], [7.563, 4.977, 11.147], [5.439, 8.671, 7.985], [9.649, 9.541, 11.378], [3.94, 5.146, 5.463], [1.858, 6.798, 5.872], [2.609, 5.413, 10.142], [4.308, 0.776, 6.161], [5.754, 7.526, 14.285], [8.918, 7.658, 15.828], [6.03, 9.64, 9.135], [7.02, 7.79, 6.078], [5.449, 9.064, 12.134], [6.867, 2.772, 12.978], [7.302, 1.797, 8.547], [9.729, 8.741, 9.957], [4.41, 7.724, 5.717], [0.564, 7.515, 6.549], [6.903, 8.402, 11.79], [9.622, 7.086, 5.921], [4.414, 2.258, 5.413], [7.886, 2.834, 14.178], [9.435, 0.66, 11.522], [1.221, 1.483, 9.034], [6.127, 2.892, 8.588], [3.434, 6.524, 6.199], [3.912, 2.937, 9.956], [3.928, 3.719, 7.536], [5.436, 10.142, 5.804], [4.317, 1.161, 7.753], [8.194, 6.815, 6.672], [3.628, 3.622, 5.947], [8.135, 2.38, 7.263], [0.661, 9.496, 11.954], [0.884, 2.815, 6.531], [3.536, 6.479, 7.809], [10.113, 1.538, 9.194], [1.424, 10.497, 6.61], [8.848, 4.271, 8.776], [2.868, 0.084, 5.873], [5.616, 8.594, 6.368], [9.703, 3.415, 11.044], [0.703, 9.109, 6.291], [6.671, 7.129, 12.86], [7.93, 4.416, 14.664], [4.82, 10.271, 9.985], [10.112, 3.799, 6.442], [1.741, 1.219, 10.554], [3.695, 6.463, 9.42], [1.507, 2.741, 8.047], [4.957, 5.494, 9.888], [8.388, 8.92, 12.222], [1.74, 0.228, 11.868], [3.758, 7.884, 10.236], [3.181, 8.72, 17.699], [8.206, 6.186, 18.664], [10.071, 0.58, 23.058], [8.324, 9.964, 22.771], [8.327, 1.064, 19.093], [6.572, 9.642, 24.583], [8.322, 7.24, 22.579], [8.319, 1.99, 22.572], [1.504, 7.286, 20.507], [3.024, 6.01, 21.001], [6.652, 3.234, 20.739], [4.821, 8.494, 24.16], [7.475, 1.651, 15.279], [10.048, 0.911, 20.83], [1.32, 8.496, 24.164], [1.32, 4.717, 22.774], [9.474, 10.474, 17.222], [4.82, 9.965, 22.768], [8.32, 3.241, 24.158], [1.181, 8.246, 15.393], [8.321, 4.715, 22.771], [0.358, 8.666, 17.713], [8.143, 7.286, 20.379], [3.072, 1.949, 24.527], [3.075, 7.2, 24.536], [6.307, 8.366, 20.095], [6.571, 5.829, 23.062], [2.997, 0.773, 20.936], [8.051, 5.725, 16.227], [3.317, 8.417, 20.388], [4.818, 4.716, 22.772], [6.568, 7.201, 24.531], [6.57, 1.949, 24.525], [2.188, 5.661, 16.078], [6.616, 0.766, 20.971], [4.817, 7.241, 22.576], [1.51, 3.609, 14.609], [4.818, 1.99, 22.571], [10.067, 1.948, 24.53], [1.32, 9.966, 22.771], [3.07, 0.58, 23.056], [1.317, 7.243, 22.581], [10.019, 4.937, 16.93], [2.908, 9.996, 19.244], [8.322, 8.493, 24.162], [1.414, 2.324, 20.37], [3.069, 9.642, 24.584], [1.317, 1.993, 22.574], [4.819, 3.241, 24.157], [10.072, 9.64, 24.587], [10.068, 7.198, 24.54], [1.893, 7.416, 17.072], [10.07, 5.831, 23.065], [6.756, 10.152, 19.323], [1.319, 3.243, 24.16], [6.572, 0.578, 23.056], [3.069, 5.831, 23.064], [5.005, 3.254, 16.575], [10.022, 6.312, 20.77], [6.72, 9.994, 17.273], [8.684, 9.08, 19.658], [6.516, 4.603, 19.12], [4.752, 6.987, 20.427], [4.768, 2.079, 20.408], [6.57, 4.389, 24.585], [6.626, 5.956, 20.919], [4.902, 4.165, 14.829], [4.787, 0.35, 19.137], [4.989, 5.881, 18.866], [10.07, 4.388, 24.587], [10.065, 4.908, 19.06], [3.069, 4.389, 24.587], [3.099, 3.397, 16.974], [8.436, 2.358, 20.494], [1.206, 6.353, 18.744], [6.287, 0.2, 15.685], [5.945, 9.148, 14.657], [3.154, 3.216, 20.416], [6.526, 6.704, 15.426], [8.418, 3.667, 19.041], [0.467, 1.81, 14.47], [5.341, 2.981, 18.626], [3.22, 5.111, 14.168], [0.948, 9.147, 20.018], [10.129, 3.462, 20.729], [1.336, 0.852, 18.842], [6.288, 4.752, 12.762], [4.861, 1.271, 16.023], [0.992, 3.556, 18.595], [4.286, 6.951, 14.044], [0.569, 2.107, 16.317], [1.695, 1.207, 13.146], [1.331, 3.897, 16.619], [4.138, 4.439, 12.2], [6.678, 4.479, 17.061], [10.197, 0.042, 14.672], [10.093, 9.07, 15.933], [10.128, 10.268, 18.966]]}, "structure_after_r2SCAN": {"cell_angstrom": [10.5, 10.5, 30.0], "elements": "O Si O O O O Si O O O Si O O Si O O Si Si Si O O Si O O O Si Si O Si O O O Si O O Si Si O O Si O Si O Si O O O O Si Si O O Si O O Si O O Si O O O O O O O Si O O O Si O O O Hf O O O O O Hf O O Hf O O Hf O O O Hf O O O Hf O O O Hf O Hf O O O O O O O O O O O Hf O O Hf Hf Hf O O Hf O O Hf Hf Hf Hf Hf Hf Hf O O O Hf Hf Hf O O O O O O Hf O O Nb O Nb O O O O Nb O Lu O O O Lu O O O O O Nb O O O Nb Nb", "tags": "01001000101100110111010010110011010010011000100000010010000101110110111111221222111211221221211221211122211212222211212222212122211111112111121211111111111111111111111111", "positions_angstrom": [[7.891, 5.193, 6.551], [9.308, 1.929, 10.537], [6.822, 0.282, 8.281], [1.609, 0.13, 8.232], [9.69, 2.362, 13.748], [0.536, 1.276, 6.11], [8.693, 3.921, 7.216], [8.406, 7.182, 8.253], [3.104, 9.779, 11.893], [0.491, 7.145, 8.145], [8.938, 4.704, 10.347], [7.784, 1.887, 10.067], [2.058, 3.404, 5.602], [9.74, 7.282, 9.191], [9.795, 6.109, 10.306], [6.904, 8.656, 10.152], [4.563, 2.6, 8.49], [4.279, 9.155, 11.066], [4.0, 4.418, 10.608], [7.605, 4.926, 11.166], [5.439, 8.671, 7.985], [9.655, 9.548, 11.364], [3.94, 5.146, 5.463], [1.858, 6.798, 5.872], [2.71, 5.388, 10.197], [4.308, 0.776, 6.161], [5.965, 7.363, 14.291], [9.146, 7.459, 15.886], [6.03, 9.64, 9.135], [7.02, 7.79, 6.078], [5.482, 9.019, 12.153], [7.117, 2.66, 12.988], [7.302, 1.797, 8.547], [9.73, 8.74, 9.95], [4.41, 7.724, 5.717], [0.564, 7.515, 6.549], [6.936, 8.383, 11.78], [9.622, 7.086, 5.921], [4.414, 2.258, 5.413], [8.154, 2.674, 14.174], [9.426, 0.657, 11.511], [1.221, 1.483, 9.034], [6.127, 2.892, 8.588], [3.434, 6.524, 6.199], [3.941, 2.914, 9.97], [3.928, 3.719, 7.536], [5.436, 10.142, 5.804], [4.317, 1.161, 7.753], [8.194, 6.815, 6.672], [3.628, 3.622, 5.947], [8.135, 2.38, 7.263], [0.661, 9.503, 11.945], [0.884, 2.815, 6.531], [3.536, 6.479, 7.809], [10.117, 1.528, 9.195], [1.424, 10.497, 6.61], [8.848, 4.271, 8.776], [2.868, 0.084, 5.873], [5.616, 8.594, 6.368], [9.745, 3.41, 11.029], [0.703, 9.109, 6.291], [6.766, 7.068, 12.797], [8.234, 4.223, 14.715], [4.834, 10.257, 10.006], [10.112, 3.799, 6.442], [1.761, 1.198, 10.55], [3.761, 6.417, 9.403], [1.507, 2.741, 8.047], [5.039, 5.444, 9.8], [8.408, 8.926, 12.225], [1.795, 0.175, 11.828], [3.854, 7.827, 10.222], [3.446, 8.495, 17.656], [8.479, 5.932, 18.67], [10.367, 0.269, 23.056], [8.62, 9.653, 22.769], [8.604, 0.801, 19.098], [6.868, 9.331, 24.581], [8.618, 6.929, 22.577], [8.615, 1.679, 22.57], [1.805, 7.003, 20.504], [3.319, 5.726, 21.0], [6.928, 2.941, 20.753], [5.116, 8.183, 24.158], [7.741, 1.492, 15.272], [10.336, 0.6, 20.828], [1.616, 8.185, 24.162], [1.616, 4.406, 22.772], [9.791, 10.287, 17.235], [5.116, 9.654, 22.766], [8.616, 2.93, 24.156], [1.405, 8.059, 15.388], [8.617, 4.404, 22.77], [0.589, 8.42, 17.728], [8.424, 7.013, 20.379], [3.368, 1.638, 24.525], [3.371, 6.889, 24.534], [6.602, 8.074, 20.07], [6.867, 5.518, 23.06], [3.29, 0.476, 20.934], [8.309, 5.526, 16.259], [3.618, 8.121, 20.338], [5.114, 4.406, 22.77], [6.863, 6.89, 24.529], [6.866, 1.638, 24.523], [2.418, 5.466, 16.082], [6.921, 0.465, 20.967], [5.113, 6.93, 22.574], [1.733, 3.434, 14.648], [5.114, 1.68, 22.57], [10.363, 1.637, 24.528], [1.616, 9.655, 22.769], [3.366, 0.269, 23.054], [1.613, 6.932, 22.579], [10.284, 4.714, 16.961], [3.2, 9.726, 19.234], [8.618, 8.182, 24.16], [1.702, 2.039, 20.377], [3.365, 9.331, 24.582], [1.613, 1.682, 22.572], [5.115, 2.93, 24.155], [10.368, 9.329, 24.585], [10.364, 6.887, 24.538], [2.132, 7.213, 17.058], [10.366, 5.52, 23.063], [7.042, 9.868, 19.306], [1.615, 2.932, 24.158], [6.868, 0.267, 23.054], [3.365, 5.52, 23.062], [5.265, 3.062, 16.578], [10.31, 6.017, 20.773], [7.034, 9.814, 17.248], [8.972, 8.804, 19.654], [6.797, 4.321, 19.131], [5.047, 6.701, 20.428], [5.059, 1.789, 20.405], [6.866, 4.078, 24.583], [6.922, 5.661, 20.919], [5.096, 3.988, 14.838], [5.085, 0.07, 19.141], [5.276, 5.606, 18.866], [10.366, 4.078, 24.586], [10.335, 4.639, 19.08], [3.364, 4.078, 24.585], [3.373, 3.218, 17.007], [8.712, 2.065, 20.505], [1.487, 6.118, 18.734], [6.567, 0.03, 15.67], [6.182, 8.966, 14.677], [3.442, 2.922, 20.436], [6.807, 6.45, 15.31], [8.695, 3.402, 19.056], [0.694, 1.63, 14.503], [5.612, 2.719, 18.625], [3.404, 4.954, 14.166], [1.262, 8.871, 20.022], [10.396, 3.149, 20.759], [1.626, 0.586, 18.843], [6.468, 4.641, 12.872], [5.136, 1.08, 16.04], [1.276, 3.317, 18.638], [4.48, 6.806, 14.13], [0.851, 1.909, 16.358], [1.887, 1.127, 13.131], [1.6, 3.689, 16.65], [4.342, 4.403, 12.185], [6.934, 4.268, 17.07], [10.448, -0.135, 14.694], [10.325, 8.874, 15.945], [10.426, 9.992, 18.985]]}, "run_times": ["melt and quench of 2 cells with the learned potential PET-MAD, 64 runs (170 atoms): 2,197 to 5,024 s each on 4 vCPUs (AMD EPYC, Intel Xeon).", "r²SCAN relaxation, 128 runs (170 atoms): 110 to 1,292 s each on 16 vCPUs (AMD EPYC, Intel Xeon).", "HSE06 single point, 4 runs (170 atoms): 473 to 808 s each on 16 vCPUs (AMD EPYC, Intel Xeon)."]}